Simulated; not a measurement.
{"formula": "MnTi2O5", "space_group": "Cmcm", "property": "effective masses", "method": {"name": "r²SCAN+U without spin–orbit coupling or phonons, as the bare bands' conductivity masses, averaged over each edge's carriers at 300 K", "program": "The DFT code and BoltzTraP2 26.3.1"}, "notes": ["A carrier's mass is the harmonic mean over directions.", "The distance to the next band is the least at one k-point, among the states within 0.1 eV of the edge.", "The masses are averaged over magnetic domains.", "The moments are held in their order, which a real crystal may have lost at 300 K. Another order, even of nearly the same energy, can halve or double a heavy mass.", "Values are capped at 50 mₑ. A heavier mass is only rough, and the interpolation's noise can make it far too light.", "These masses can depend strongly on the U, and with the same U two codes differed by a quarter in one of our tests. Real carriers in such a crystal may hop as small polarons, which are left out.", "The remaining notes are on the crystal's structure and ground state.", "In our tests on oxides of divalent Mn or Ni, the gap in r²SCAN with a U was mostly too narrow, by up to 1.8 eV.", "r²SCAN+U can choose the wrong magnetic order, or give one to a crystal that really has none."], "caution": "Some of these results are doubtful; see the notes after them.", "structure": {"cell": {"a": 3.725, "b": 9.916, "c": 10.263}, "sites": [["Mn", "4c", 0, 0.1916, 0.25], ["Ti", "8f", 0, 0.1319, 0.5664], ["O", "4c", 0, 0.7959, 0.25], ["O", "8f", 0, 0.0456, 0.1094], ["O", "8f", 0, 0.3139, 0.0575]], "relaxed_in": "r²SCAN+U (U = 1.7 eV on Mn and 1.4 eV on Ti)", "starting_structure": "a calculated one from the Open Quantum Materials Database"}, "values": {"electron_mass_mₑ": 2.7, "electron_masses_by_direction_mₑ": {"along a": 1.3, "along c": 3.4, "along b": "over 50"}, "electron_density_of_states_mass_mₑ": 5.0, "effective_density_of_conduction_states_at_300_K_per_cm3": 2.8e+20, "distance_to_the_next_conduction_band_of_its_spin_eV": 0.0, "hole_mass_mₑ": 32, "hole_masses_by_direction_mₑ": {"along b": 16, "along c": "over 50", "along a": "over 50"}, "hole_density_of_states_mass_mₑ": 23, "effective_density_of_valence_states_at_300_K_per_cm3": 2.7e+21, "distance_to_the_next_valence_band_of_its_spin_eV": 0.0}, "ground_state": {"method": "r²SCAN+U", "program": "dft", "energy_above_hull_meV_per_atom": 16, "magnetic_order": "antiferromagnetic"}, "notes_on_the_results": {"notes": ["Electrons: 1.27 mₑ along a, 3.42 along c and 87 along b, with a harmonic mean of 2.74. Their density-of-states mass, with all bands and valleys, is 5.04 mₑ. At the edge's own wavevector, the next band of its spin lies 0.34 eV higher. Among the states within 0.1 eV of the edge, that vertical distance falls to zero.", "Holes: 15.5 mₑ along b, 63 along c and 83 along a, with a harmonic mean of 32.4. Their density-of-states mass, with all bands and valleys, is 22.6 mₑ. At the edge's own wavevector, the next band of its spin lies 0.02 eV lower. Among the states within 0.1 eV of the edge, that vertical distance falls to zero.", "The magnetic cell is twice as large as the crystal's primitive cell. That folds the bands, so the next band can be the same one, brought from another wavevector."], "on_the_method": {"known_error": "We have no test on magnets or on bands as narrow as its holes', whose masses depend strongly on the functional and the U, and whose real carriers often hop as small polarons."}}, "run_times": {"this_property": ["r²SCAN+U single point with band energies, 7 runs (32 atoms, 96 k-points, spin-polarised): from 20 s (bands at 2 k-points) to 1.9 min (bands at 320 k-points) on 16 vCPUs (AMD EPYC), summing to 8.5 min.", "BoltzTraP2, band interpolation and Boltzmann transport (32 atoms, 14 bands, 601 irreducible k-points): 23 s on 4 vCPUs (AMD EPYC).", "Together these used 2.3 vCPU-hours."]}}